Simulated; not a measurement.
{"material": "amorphous P₀.₉La₀.₁O₂.₄ on GaN", "family": "amorphous insulators on GaN and silicon carbide", "design": {"channel": "GaN", "host": "P", "guest": "La", "share": 0.1, "nitrogen": 0}, "what": "one cell of amorphous P₀.₉La₀.₁O₂.₄", "formula": "La3O77P29", "method": "Quenched from the melt with the learned potential PET-MAD, which also gave the vibrations, and relaxed with its cell in r²SCAN (our DFT code). The gap with vibrations is from one snapshot, so its difference from the gap at rest is noisy. A gap is at Γ. It passes over one filled level for every 20 anions, and up to as many empty ones that are spread over fewer than ten atoms. The optical permittivity is from r²SCAN in VASP.", "check_against_measurements": {"summary": "Barriers for holes were compared with 18 photoemission values from three groups, mostly of simple oxides on GaN. A change of insulator within one group's values was 0.63 eV off, against 1.03 eV for predicting no change, but among the metal oxides alone it was hardly better than predicting no change. Barriers for electrons failed the same check (1.6 eV off, no better than no change), and oxynitrides, the interface's own dipole and the other properties are unchecked.", "properties": {"barrier for holes": {"bar": "missed, with an error in a change of 0.63 eV, where 0.5 was allowed and predicting no change gives 1.03", "least_change_taken_as_resolved": "0.65 eV"}}, "failed": {"barrier for electrons": "an error in a change of 1.63 eV, against a bar of 0.50 and 1.60 for predicting no change"}}, "known_limit": "Against 12 measured cases on GaN and SiC, ten of this method's conduction edges were within about 0.8 eV, as often high as low. MgO's was about 3 eV too low, and that of an oxide of Al and Ti 1.5 eV too high. So a change in the barrier for electrons between insulators was no better than predicting none.", "caveats": ["By our own rule, a cell is partly crystallised if its cations' strongest Bragg peak is over half a perfect crystal's. Glassy ones have 0.15 to 0.4 of it, and some lie between.", "The hybrid's gaps of these glasses can miss those of real films by about 2 eV either way. Silica's is 9.9 eV against a measured 8.9 (Afanas'ev and Stesmans, 2000), and MgO's barriers on GaN are 2.3 eV for holes and 0.1 for electrons, against a measured 1.2 and 2.8 (Supardan and colleagues, 2019)."], "quench_ps": 14.4, "partly_crystallised": false, "density_g_cm3": 2.346, "optical_permittivity_zz": 2.13, "gap_ev": {"r2scan": 5.289, "hse06": 6.513, "dielectric_dependent_pbe0": 9.693, "dielectric_dependent_pbe0_with_vibrations": 9.362}, "cations": {"La": {"anions_around": 7.0, "median_bond_angstrom": 2.506}, "P": {"anions_around": 4.0, "median_bond_angstrom": 1.569}}, "largest_force_left_ev_angstrom": 0.044, "structure_from_learned_potential": {"lattice_angstrom": [[12.324, 0.0, 0.0], [0.0, 12.324, 0.0], [0.0, 0.0, 12.324]], "sites_fractional": [["P", 0.9263, 0.937, 0.5432], ["O", 0.1792, 0.4653, 0.5116], ["O", 0.6605, 0.4157, 0.3428], ["P", 0.1244, 0.0233, 0.4106], ["O", 0.2245, 0.996, 0.466], ["O", 0.5808, 0.2393, 0.2952], ["O", 0.0902, 0.1322, 0.3708], ["O", 0.6518, 0.0742, 0.599], ["O", 0.6802, 0.5348, 0.0746], ["O", 0.3761, 0.5009, 0.9326], ["O", 0.4942, 0.5144, 0.2841], ["O", 0.3713, 0.5477, 0.1347], ["O", 0.4218, 0.2033, 0.4263], ["O", 0.4071, 0.9911, 0.1046], ["O", 0.0307, 0.792, 0.2098], ["La", 0.9847, 0.2579, 0.2739], ["O", 0.192, 0.7271, 0.4315], ["O", 0.9129, 0.4391, 0.2722], ["P", 0.9375, 0.5831, 0.5176], ["P", 0.4653, 0.194, 0.3161], ["O", 0.7837, 0.2521, 0.3291], ["P", 0.7479, 0.0348, 0.6526], ["P", 0.9694, 0.0264, 0.0869], ["O", 0.9877, 0.6866, 0.5794], ["O", 0.9832, 0.4832, 0.5754], ["O", 0.2204, 0.5881, 0.6742], ["O", 0.565, 0.8852, 0.4233], ["O", 0.8324, 0.7351, 0.7078], ["P", 0.8211, 0.8187, 0.1038], ["P", 0.7887, 0.2893, 0.9775], ["O", 0.3172, 0.3621, 0.0743], ["O", 0.2995, 0.4349, 0.2942], ["O", 0.5418, 0.7357, 0.2913], ["P", 0.2941, 0.2584, 0.145], ["P", 0.6585, 0.8524, 0.9289], ["O", 0.6516, 0.7552, 0.6116], ["O", 0.977, 0.076, 0.98], ["O", 0.9904, 0.586, 0.4002], ["O", 0.8192, 0.5983, 0.512], ["O", 0.8273, 0.6284, 0.2851], ["P", 0.0785, 0.3885, 0.54], ["P", 0.3915, 0.4623, 0.0415], ["O", 0.4085, 0.058, 0.9142], ["O", 0.8539, 0.8694, 0.4761], ["La", 0.4788, 0.2926, 0.6003], ["P", 0.3012, 0.6842, 0.4246], ["P", 0.687, 0.4161, 0.7957], ["O", 0.5916, 0.127, 0.8516], ["O", 0.6088, 0.4486, 0.8978], ["P", 0.6257, 0.4443, 0.0234], ["O", 0.5524, 0.8613, 0.977], ["O", 0.0123, 0.5939, 0.2001], ["P", 0.6787, 0.2897, 0.3735], ["P", 0.2685, 0.5162, 0.5942], ["P", 0.1214, 0.8855, 0.2091], ["O", 0.9335, 0.0873, 0.1856], ["P", 0.5628, 0.487, 0.3918], ["O", 0.8883, 0.2991, 0.039], ["O", 0.5094, 0.4137, 0.0691], ["O", 0.3306, 0.6393, 0.3043], ["O", 0.0235, 0.7277, 0.7835], ["O", 0.2777, 0.0533, 0.2525], ["O", 0.7506, 0.916, 0.6986], ["O", 0.347, 0.4268, 0.6238], ["O", 0.3935, 0.2528, 0.2259], ["O", 0.4299, 0.1483, 0.7324], ["O", 0.2297, 0.8448, 0.1896], ["O", 0.4788, 0.0741, 0.2742], ["O", 0.3964, 0.7708, 0.4381], ["O", 0.6483, 0.2689, 0.488], ["O", 0.8961, 0.7168, 0.0883], ["P", 0.7068, 0.0893, 0.8711], ["O", 0.1828, 0.2568, 0.1848], ["O", 0.3182, 0.1658, 0.0578], ["O", 0.9689, 0.8744, 0.6468], ["O", 0.6201, 0.3393, 0.7298], ["O", 0.0873, 0.9362, 0.3194], ["O", 0.4921, 0.4196, 0.4613], ["O", 0.022, 0.9942, 0.4956], ["O", 0.4121, 0.8888, 0.2773], ["O", 0.0813, 0.9641, 0.1159], ["O", 0.7603, 0.1601, 0.9573], ["O", 0.5264, 0.1545, 0.0566], ["O", 0.669, 0.7851, 0.8192], ["O", 0.6838, 0.3281, 0.0404], ["O", 0.7791, 0.3391, 0.8622], ["O", 0.6083, 0.5874, 0.4382], ["P", 0.7192, 0.7915, 0.7007], ["P", 0.479, 0.064, 0.8022], ["O", 0.7496, 0.7971, 0.9972], ["O", 0.8604, 0.0396, 0.5935], ["O", 0.0966, 0.687, 0.0366], ["O", 0.7175, 0.9699, 0.9075], ["P", 0.4868, 0.8196, 0.3588], ["O", 0.5147, 0.9565, 0.7681], ["P", 0.3804, 0.9993, 0.2316], ["P", 0.9244, 0.5571, 0.2889], ["P", 0.3678, 0.5257, 0.2628], ["La", 0.7135, 0.7391, 0.3968], ["O", 0.887, 0.92, 0.0721], ["O", 0.7426, 0.5103, 0.7521], ["O", 0.0378, 0.3469, 0.4328], ["O", 0.3362, 0.5889, 0.5003], ["P", 0.9615, 0.7502, 0.6875], ["O", 0.7587, 0.8262, 0.2044], ["O", 0.7748, 0.0993, 0.7648], ["P", 0.0201, 0.6961, 0.1242], ["P", 0.426, 0.097, 0.0333], ["O", 0.0951, 0.3196, 0.6342]]}, "structure_after_r2scan": {"lattice_angstrom": [[11.903, 0.415, -0.403], [0.415, 12.662, -0.421], [-0.403, -0.421, 12.004]], "sites_fractional": [["P", 0.9524, 0.9086, 0.5612], ["O", 0.2301, 0.5027, 0.4972], ["O", 0.6569, 0.4103, 0.3439], ["P", 0.1137, 0.0156, 0.4246], ["O", 0.234, 0.0114, 0.4525], ["O", 0.5743, 0.2404, 0.2865], ["O", 0.0394, 0.1145, 0.4118], ["O", 0.6827, 0.0655, 0.5815], ["O", 0.6494, 0.5302, 0.1172], ["O", 0.3453, 0.4979, 0.9155], ["O", 0.4856, 0.5198, 0.2787], ["O", 0.3486, 0.5546, 0.1247], ["O", 0.4078, 0.23, 0.4121], ["O", 0.3896, 0.0087, 0.0739], ["O", 0.0336, 0.7698, 0.2317], ["La", 0.9866, 0.2474, 0.2781], ["O", 0.1754, 0.7475, 0.4315], ["O", 0.9113, 0.4284, 0.2803], ["P", 0.9665, 0.539, 0.5395], ["P", 0.4537, 0.209, 0.3026], ["O", 0.7843, 0.2464, 0.3336], ["P", 0.7709, 0.0255, 0.6578], ["P", 0.9556, 0.9886, 0.0835], ["O", 0.9901, 0.6521, 0.6021], ["O", 0.06, 0.4584, 0.5867], ["O", 0.2201, 0.6434, 0.6621], ["O", 0.554, 0.8971, 0.4078], ["O", 0.8381, 0.7306, 0.7197], ["P", 0.8063, 0.807, 0.113], ["P", 0.7834, 0.2829, 0.0008], ["O", 0.2852, 0.3757, 0.0573], ["O", 0.2876, 0.449, 0.2803], ["O", 0.5194, 0.7366, 0.2827], ["P", 0.2733, 0.2745, 0.1221], ["P", 0.6502, 0.863, 0.922], ["O", 0.6608, 0.7643, 0.595], ["O", 0.9317, 0.9924, 0.9629], ["O", 0.0043, 0.5616, 0.4189], ["O", 0.85, 0.5132, 0.5413], ["O", 0.8295, 0.6213, 0.307], ["P", 0.1663, 0.4001, 0.5173], ["P", 0.3638, 0.4654, 0.0278], ["O", 0.3975, 0.0733, 0.8825], ["O", 0.8689, 0.855, 0.4846], ["La", 0.4543, 0.3254, 0.5987], ["P", 0.2932, 0.7163, 0.4181], ["P", 0.6864, 0.4134, 0.813], ["O", 0.5877, 0.1383, 0.8403], ["O", 0.6094, 0.4578, 0.9159], ["P", 0.6089, 0.4443, 0.0432], ["O", 0.5422, 0.8711, 0.969], ["O", 0.0088, 0.5766, 0.2146], ["P", 0.6749, 0.2888, 0.3762], ["P", 0.2977, 0.5756, 0.5965], ["P", 0.1165, 0.8631, 0.2203], ["O", 0.9541, 0.0842, 0.1626], ["P", 0.5628, 0.4943, 0.3908], ["O", 0.8876, 0.2859, 0.0707], ["O", 0.4857, 0.4093, 0.0596], ["O", 0.3144, 0.6474, 0.3035], ["O", 0.0329, 0.708, 0.8145], ["O", 0.2522, 0.0563, 0.2234], ["O", 0.7642, 0.9129, 0.7046], ["O", 0.3901, 0.505, 0.6476], ["O", 0.3802, 0.2659, 0.2057], ["O", 0.4221, 0.166, 0.707], ["O", 0.2325, 0.8249, 0.2125], ["O", 0.4608, 0.0885, 0.2607], ["O", 0.3693, 0.8126, 0.4097], ["O", 0.6419, 0.2743, 0.49], ["O", 0.8905, 0.7072, 0.0958], ["P", 0.7036, 0.0907, 0.8757], ["O", 0.1619, 0.2693, 0.1634], ["O", 0.3, 0.1834, 0.0276], ["O", 0.9935, 0.8408, 0.6635], ["O", 0.6128, 0.3439, 0.7397], ["O", 0.0737, 0.939, 0.3174], ["O", 0.489, 0.4426, 0.4615], ["O", 0.0583, 0.9481, 0.5208], ["O", 0.4162, 0.906, 0.2378], ["O", 0.0687, 0.9156, 0.1096], ["O", 0.7542, 0.159, 0.9741], ["O", 0.517, 0.1568, 0.0465], ["O", 0.6592, 0.7981, 0.8055], ["O", 0.6757, 0.3306, 0.0596], ["O", 0.7775, 0.3288, 0.8849], ["O", 0.6182, 0.5913, 0.4329], ["P", 0.7258, 0.7968, 0.6967], ["P", 0.4738, 0.0806, 0.7744], ["O", 0.753, 0.806, 0.9878], ["O", 0.896, 0.0159, 0.6218], ["O", 0.0973, 0.6529, 0.0571], ["O", 0.7027, 0.9767, 0.9111], ["P", 0.47, 0.8366, 0.337], ["O", 0.5158, 0.9742, 0.7371], ["P", 0.3662, 0.0145, 0.2043], ["P", 0.9273, 0.5424, 0.3051], ["P", 0.3541, 0.5352, 0.2557], ["La", 0.6998, 0.7443, 0.3897], ["O", 0.8654, 0.9115, 0.1345], ["O", 0.7507, 0.4967, 0.7778], ["O", 0.1126, 0.3507, 0.4124], ["O", 0.358, 0.6478, 0.5087], ["P", 0.9743, 0.7273, 0.7089], ["O", 0.7248, 0.7996, 0.1973], ["O", 0.7835, 0.0918, 0.7781], ["P", 0.0178, 0.6735, 0.1422], ["P", 0.4126, 0.1087, 0.0087], ["O", 0.2404, 0.3331, 0.5923]]}, "run_times": ["r²SCAN and HSE06 on the channel's crystal in our DFT code (4 atoms): 11 s on 16 vCPUs (Intel Xeon).", "melt, quench and vibrations of the glass with PET-MAD, 6 runs (109 atoms): 1,582 to 3,627 s each on 4 vCPUs (AMD EPYC).", "r²SCAN relaxation of the glass in our DFT code, 6 runs (109 atoms): 420 to 854 s each on 16 vCPUs (AMD EPYC, Intel Xeon).", "levels of the glass in our DFT code, once with HSE06 and twice with dielectric-dependent PBE0, 6 runs (109 atoms): 390 to 1,161 s each on 16 vCPUs (Intel Xeon).", "melt and quench of the insulator on the channel with PET-MAD, 10 runs (286 atoms): 1,241 to 1,899 s each on 16 vCPUs (AMD EPYC).", "r²SCAN relaxation of the stack in our DFT code, 10 runs (376 atoms): 629 to 1,102 s each on 16 vCPUs (Intel Xeon)."]}